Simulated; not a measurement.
{"formula": "SrAu2Sn", "space_group": "Pnma", "property": "Mössbauer parameters", "of": {"nucleus": "197Au"}, "method": {"name": "r²SCAN", "program": "dft", "known_error": "Those of linear gold(I) were 11 to 38% too small, and those of square-planar gold(III) up to 1.9 mm/s off, most of all where the measured one is near zero."}, "notes": ["Spin–orbit coupling is left out, which can move the gradients at and beside Au and Sn. In our tests it moved some heavy elements' by next to nothing, and Bi's in Bi₂Se₃ by over half.", "The line was fitted to shifts from −1.47 to +2.45 mm/s, so one outside that range may be further off."], "values": {"sites": {"Au": {"isomer_shift_mm_per_s": null, "quadrupole_splitting_mm_per_s": -2.91, "Vzz_1e21_V_per_m2": -25.8, "asymmetry": 0.62, "Vzz_axis": "at 12° to its shortest bond (to Sn)"}}}, "structure": {"cell": {"a": 8.398, "b": 7.146, "c": 6.672}, "sites": [["Sr", "4c", 0.0205, 0.25, 0.1637], ["Au", "8d", 0.2023, 0.0532, 0.5642], ["Sn", "4c", 0.3896, 0.25, 0.8464]], "relaxed_in": "r²SCAN", "starting_structure": "a calculated one from the Alexandria database"}, "ground_state": {"method": "r²SCAN", "program": "dft", "energy_above_hull_meV_per_atom": 30, "magnetic_order": "none"}, "notes_on_the_results": {"notes": ["The parameters are for atoms at rest. Velocities are for the γ ray of 77.3 keV. The splitting has the sign of eQVzz, for the ground level's tabulated quadrupole moment Q of +547 mb (Stone, IAEA, INDC(NDS)-0833, 2021).", "At Au the isomer shift comes out as +4.14 mm/s.", "By Löwdin's projections in the DFT code, Au's d orbitals hold 9.68 electrons, and dxy + dx²−y² − (dxz + dyz)/2 − dz² is +0.06, with z along the axis of Vzz. These counts move charge from anions to cations, so they compare only between sites with like neighbours, and to about 0.03 electron. A positive imbalance makes Vzz more positive, but uneven p orbitals, which aren't counted, often outweigh it.", "The isomer shift is against a source in Pt, from the density at the nucleus by a straight line that is fitted to the measured shifts of 12 sites. It misses those by nearly a fifth of their range, so the shift isn't given as a value."]}, "run_times": {"this_property": ["r²SCAN single point with electric field gradients (16 atoms, 490 k-points): 2.3 min on 4 vCPUs (Intel Xeon).", "r²SCAN single point with electric field gradients on a coarser k-mesh as a check (16 atoms, 240 k-points): 1.7 min on 4 vCPUs (Intel Xeon).", "r²SCAN single point (16 atoms, 240 k-points): 15 s on 16 vCPUs (AMD EPYC).", "Together these used 20 vCPU-minutes."]}}